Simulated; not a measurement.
{"formula": "TiRh4Zn2Sn", "space_group": "P4/mmm", "property": "plasma frequency and Fermi velocity", "method": {"name": "r²SCAN", "program": "The DFT code and BoltzTraP2 26.3.1", "known_error": "In our tests on 28 metals, its plasma frequencies missed the measured ones by 13% in the median and were mostly too high, most of all in the magnets Fe and FeSn, at 1.7 and 2.6 times the measured."}, "notes": ["BoltzTraP2 interpolated the bands from 2783 irreducible k-points. The sums over the Fermi surface are at 300 K, without spin–orbit coupling. The plasma frequency is Drude's, unscreened. All electrons are taken to have one mean free path λ, which isn't calculated. Correlations that make electrons heavier are left out."], "values": {"plasma_frequency_eV": 3.83, "rms_fermi_velocity_1e5_m_per_s": 5.45, "resistivity_times_mean_free_path_1e-16_ohm_m2": 19.9, "lowest_plasma_frequency_eV": 3.61, "highest_plasma_frequency_eV": 4.22, "resistivity_times_mean_free_path_along_best_axis_1e-16_ohm_m2": 16.7, "resistivity_times_mean_free_path_along_worst_axis_1e-16_ohm_m2": 22.1}, "structure": {"cell": {"a": 4.294, "c": 6.235}, "sites": [["Ti", "1a", 0, 0, 0], ["Rh", "4i", 0, 0.5, 0.2451], ["Zn", "1b", 0, 0, 0.5], ["Zn", "1c", 0.5, 0.5, 0], ["Sn", "1d", 0.5, 0.5, 0.5]], "relaxed_in": "r²SCAN", "starting_structure": "a calculated one from the Open Quantum Materials Database"}, "ground_state": {"method": "r²SCAN", "program": "dft", "energy_above_hull_meV_per_atom": 3, "magnetic_order": "none"}, "notes_on_the_results": {"notes": ["The plasma frequency is 3.61 eV in the ab plane and 4.22 along c, with a root mean square of 3.83. On their own k-mesh, these sums have 0.27 states per eV and atom at the Fermi level.", "The resistivity times λ is 22.1 × 10⁻¹⁶ Ω m² in the ab plane and 16.7 along c, with a harmonic mean of 19.9."]}, "run_times": {"this_property": ["r²SCAN single point with band energies, 2 runs (8 atoms, 392 k-points): 12 s (bands at 75 k-points) and 20 s (bands at 168 k-points) on 4 vCPUs (AMD EPYC).", "r²SCAN single point with band energies, 8 runs (8 atoms, 392 k-points): from 10 s (bands at 432 k-points) to 23 s (bands at 1,391 k-points) on 16 vCPUs (AMD EPYC), summing to 1.9 min.", "BoltzTraP2, band interpolation and Boltzmann transport, 5 runs (8 atoms, 5 bands): from 9 s (75 irreducible k-points) to 70 s (2,783 irreducible k-points) on 4 vCPUs (AMD EPYC), summing to 2.0 min.", "Together these used 41 vCPU-minutes."]}}